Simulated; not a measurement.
{"series": "The ions of Cu(CO)ₙ, in the gas", "what_changes": "the number of CO ligands, n", "about": "These values are gathered from the members' own records, and the series may have further members that aren't given here. A pair of members is compared in the methods that have both. The methods disagree on it if two put it in opposite orders, each by more than any stated margin, and it's otherwise too close to tell if one is within that margin. Signs are counted likewise. A percentage is null where the mean size is within the margin. Agreement between methods doesn't show that they're right.", "quantities": [{"quantity": "the vertical ionisation energy, in eV", "methods_and_checks": ["Single points in PySCF, in a triple-zeta basis with diffuse functions (quadruple zeta for CCSD(T)), on ωB97X-D3(BJ) structures, with a shared spin–orbit shift and, unless the value is vertical, zero-point energy. A member may never have been made. The check that follows covers only the members that are marked as within it. On 24 measured vertical ionisation energies of transition metals' compounds (d⁰ and d¹⁰ halides and oxides, metallocenes and two carbonyls), ωB97M-V is off by a mean of 0.22 eV (2.3%), which passes the limit of 5% that was set beforehand, as do its trends."], "members": [{"member": "Cu(CO)", "ωB97M-V": 6.69, "PBE0-D3(BJ)": 7.01, "r²SCAN-D4": 7.36, "B2GP-PLYP-D3(BJ)": 6.82, "CCSD(T)": 6.71}, {"member": "Cu(CO)2", "ωB97M-V": 6.02, "PBE0-D3(BJ)": 6.4, "r²SCAN-D4": 6.62, "B2GP-PLYP-D3(BJ)": 6.06, "CCSD(T)": 5.88}, {"member": "Cu(CO)3", "ωB97M-V": 6.04, "PBE0-D3(BJ)": 6.43, "r²SCAN-D4": 6.68, "B2GP-PLYP-D3(BJ)": 6.12, "CCSD(T)": 5.93}], "agreement": {"margin": 0.05, "all methods": {"on_each_member's_sign": {"agree": 3, "disagree": 0}, "on_each_pair's_order": {"agree": 2, "disagree": 0, "too_close_to_tell": 1}}, "PBE0-D3(BJ) against ωB97M-V": {"on_each_member's_sign": {"agree": 3, "disagree": 0}, "on_each_pair's_order": {"agree": 2, "disagree": 0, "too_close_to_tell": 1}, "mean_difference": 0.363, "mean_absolute_difference_as_percent_of_the_mean_size": 5.8, "mean_absolute_difference_in_changes_between_members_as_percent_of_their_mean_size": 10.4}, "r²SCAN-D4 against ωB97M-V": {"on_each_member's_sign": {"agree": 3, "disagree": 0}, "on_each_pair's_order": {"agree": 2, "disagree": 0, "too_close_to_tell": 1}, "mean_difference": 0.637, "mean_absolute_difference_as_percent_of_the_mean_size": 10.2, "mean_absolute_difference_in_changes_between_members_as_percent_of_their_mean_size": 10.4}, "B2GP-PLYP-D3(BJ) against ωB97M-V": {"on_each_member's_sign": {"agree": 3, "disagree": 0}, "on_each_pair's_order": {"agree": 2, "disagree": 0, "too_close_to_tell": 1}, "mean_difference": 0.0833, "mean_absolute_difference_as_percent_of_the_mean_size": 1.3, "mean_absolute_difference_in_changes_between_members_as_percent_of_their_mean_size": 13.4}, "CCSD(T) against ωB97M-V": {"on_each_member's_sign": {"agree": 3, "disagree": 0}, "on_each_pair's_order": {"agree": 2, "disagree": 0, "too_close_to_tell": 1}, "mean_difference": -0.0767, "mean_absolute_difference_as_percent_of_the_mean_size": 1.4, "mean_absolute_difference_in_changes_between_members_as_percent_of_their_mean_size": 23.9}}}, {"quantity": "the adiabatic ionisation energy, in eV", "methods_and_checks": ["Single points in PySCF, in a triple-zeta basis with diffuse functions (quadruple zeta for CCSD(T)), on ωB97X-D3(BJ) structures, with a shared spin–orbit shift and, unless the value is vertical, zero-point energy. A member may never have been made. Each ion has the lowest form that any start reached. Other isomers weren't searched for, and may lie lower. The check that follows covers only the members that are marked as within it. On 23 measured adiabatic ionisation energies of transition metals' compounds (small oxides, carbonyls, Cp compounds and three monofluorides), ωB97M-V is off by a mean of 0.22 eV (2.9%), which passes the limit of 5% that was set beforehand, as do its trends."], "members": [{"member": "Cu(CO)", "ωB97M-V": 6.44, "PBE0-D3(BJ)": 6.75, "r²SCAN-D4": 7.07, "B2GP-PLYP-D3(BJ)": 6.56, "CCSD(T)": 6.46}, {"member": "Cu(CO)2", "ωB97M-V": 5.82, "PBE0-D3(BJ)": 6.25, "r²SCAN-D4": 6.62, "B2GP-PLYP-D3(BJ)": 5.99, "CCSD(T)": 5.82}, {"member": "Cu(CO)3", "ωB97M-V": 5.84, "PBE0-D3(BJ)": 6.31, "r²SCAN-D4": 6.74, "B2GP-PLYP-D3(BJ)": 6.11, "CCSD(T)": 5.91}], "agreement": {"margin": 0.05, "all methods": {"on_each_member's_sign": {"agree": 3, "disagree": 0}, "on_each_pair's_order": {"agree": 2, "disagree": 0, "too_close_to_tell": 1}}, "PBE0-D3(BJ) against ωB97M-V": {"on_each_member's_sign": {"agree": 3, "disagree": 0}, "on_each_pair's_order": {"agree": 2, "disagree": 0, "too_close_to_tell": 1}, "mean_difference": 0.403, "mean_absolute_difference_as_percent_of_the_mean_size": 6.7, "mean_absolute_difference_in_changes_between_members_as_percent_of_their_mean_size": 25.8}, "r²SCAN-D4 against ωB97M-V": {"on_each_member's_sign": {"agree": 3, "disagree": 0}, "on_each_pair's_order": {"agree": 2, "disagree": 0, "too_close_to_tell": 1}, "mean_difference": 0.777, "mean_absolute_difference_as_percent_of_the_mean_size": 12.9, "mean_absolute_difference_in_changes_between_members_as_percent_of_their_mean_size": 43.5}, "B2GP-PLYP-D3(BJ) against ωB97M-V": {"on_each_member's_sign": {"agree": 3, "disagree": 0}, "on_each_pair's_order": {"agree": 2, "disagree": 0, "too_close_to_tell": 1}, "mean_difference": 0.187, "mean_absolute_difference_as_percent_of_the_mean_size": 3.1, "mean_absolute_difference_in_changes_between_members_as_percent_of_their_mean_size": 24.2}, "CCSD(T) against ωB97M-V": {"on_each_member's_sign": {"agree": 3, "disagree": 0}, "on_each_pair's_order": {"agree": 2, "disagree": 0, "too_close_to_tell": 1}, "mean_difference": 0.03, "mean_absolute_difference_as_percent_of_the_mean_size": 0.5, "mean_absolute_difference_in_changes_between_members_as_percent_of_their_mean_size": 11.3}}}, {"quantity": "the adiabatic electron affinity, in eV", "methods_and_checks": ["Single points in PySCF, in a triple-zeta basis with diffuse functions (quadruple zeta for CCSD(T)), on ωB97X-D3(BJ) structures, with a shared spin–orbit shift and, unless the value is vertical, zero-point energy. A member may never have been made. Each ion has the lowest form that any start reached. Other isomers weren't searched for, and may lie lower. The check that follows covers only the members that are marked as within it. On 36 measured adiabatic electron affinities of transition metals' compounds (mostly oxides and carbonyls, with only two halides), ωB97M-V is off by a mean of 0.20 eV (9.8%), which passes the limit of 12% that was set beforehand, as do its trends."], "members": [{"member": "Cu(CO)", "note": "Cu(CO)⁻ has 1 stretched or broken Cu–C bond (3.70 Å). Without the long bond, its pieces are Cu (Hirshfeld charge -0.89) and CO (Hirshfeld charge -0.11). So this value isn't comparable with an intact ion's. The methods disagree on the spin of Cu(CO)⁻: the triplet is lower in r²SCAN-D4, by up to 0.06 eV. The relaxed Cu(CO)⁻ is taken as the singlet in every method. In r²SCAN-D4 the vertical affinity is above the adiabatic one, by up to 0.36 eV in electronic energy, which a method's own lowest structures and states couldn't give. These are single points on ωB97X-D3(BJ)'s, so at least one of the two values is poor there.", "ωB97M-V": 0.82, "PBE0-D3(BJ)": 0.65, "r²SCAN-D4": 0.43, "B2GP-PLYP-D3(BJ)": 0.67, "CCSD(T)": 0.87}, {"member": "Cu(CO)2", "ωB97M-V": 0.66, "PBE0-D3(BJ)": 0.94, "r²SCAN-D4": 1.18, "B2GP-PLYP-D3(BJ)": 0.92, "CCSD(T)": 0.84}, {"member": "Cu(CO)3", "ωB97M-V": 0.76, "PBE0-D3(BJ)": 0.98, "r²SCAN-D4": 1.23, "B2GP-PLYP-D3(BJ)": 1.08, "CCSD(T)": 1.0}], "agreement": {"margin": 0.05, "all methods": {"on_each_member's_sign": {"agree": 3, "disagree": 0}, "on_each_pair's_order": {"agree": 0, "disagree": 2, "too_close_to_tell": 1}}, "PBE0-D3(BJ) against ωB97M-V": {"on_each_member's_sign": {"agree": 3, "disagree": 0}, "on_each_pair's_order": {"agree": 0, "disagree": 2, "too_close_to_tell": 1}, "mean_difference": 0.11, "mean_absolute_difference_as_percent_of_the_mean_size": 29.9, "mean_absolute_difference_in_changes_between_members_as_percent_of_their_mean_size": 281.2}, "r²SCAN-D4 against ωB97M-V": {"on_each_member's_sign": {"agree": 3, "disagree": 0}, "on_each_pair's_order": {"agree": 0, "disagree": 2, "too_close_to_tell": 1}, "mean_difference": 0.2, "mean_absolute_difference_as_percent_of_the_mean_size": 61.6, "mean_absolute_difference_in_changes_between_members_as_percent_of_their_mean_size": 568.8}, "B2GP-PLYP-D3(BJ) against ωB97M-V": {"on_each_member's_sign": {"agree": 3, "disagree": 0}, "on_each_pair's_order": {"agree": 1, "disagree": 2}, "mean_difference": 0.143, "mean_absolute_difference_as_percent_of_the_mean_size": 32.6, "mean_absolute_difference_in_changes_between_members_as_percent_of_their_mean_size": 293.8}, "CCSD(T) against ωB97M-V": {"on_each_member's_sign": {"agree": 3, "disagree": 0}, "on_each_pair's_order": {"agree": 1, "disagree": 1, "too_close_to_tell": 1}, "mean_difference": 0.157, "mean_absolute_difference_as_percent_of_the_mean_size": 21.0, "mean_absolute_difference_in_changes_between_members_as_percent_of_their_mean_size": 118.8}}}, {"quantity": "the peak of the total cross section for ionisation by electrons, in Å²", "methods_and_checks": ["The binary-encounter-Bethe (BEB) model, on PySCF's Hartree–Fock orbitals with its threshold moved to DFT's ionisation energy, or on G₀W₀'s levels from ωB97X-D3(BJ). Both have core potentials beyond Ne. On 1 measured peak cross section of a transition metal's compound, BEB on Hartree–Fock's levels is off by 0.30 Å² (2.0%), but that is too few to judge."], "members": [{"member": "Cu(CO)", "BEB on Hartree–Fock's levels": 6.02, "BEB on G₀W₀'s levels": 7.56}, {"member": "Cu(CO)2", "BEB on Hartree–Fock's levels": 8.2, "BEB on G₀W₀'s levels": 10.1}, {"member": "Cu(CO)3", "BEB on Hartree–Fock's levels": 10.4, "BEB on G₀W₀'s levels": 12.8}], "agreement": {"BEB on G₀W₀'s levels against BEB on Hartree–Fock's levels": {"on_each_member's_sign": {"agree": 3, "disagree": 0}, "on_each_pair's_order": {"agree": 3, "disagree": 0}, "mean_difference": 1.95, "mean_absolute_difference_as_percent_of_the_mean_size": 23.7, "mean_absolute_difference_in_changes_between_members_as_percent_of_their_mean_size": 19.6}}}, {"quantity": "the mean static electronic polarisability, in Å³", "methods_and_checks": ["ωB97M-V without its VV10 term, in PySCF, with all electrons in x2c-TZVPPall and diffuse functions. The polarisability is the electronic part alone, from the dipole in small static fields. The check that follows covers only the members that are marked as within it. On 16 measured polarisabilities (of hydrides, halides, three metallocenes and OsO4), ωB97M-V is off by a mean of 0.31 Å³ (3.6%), which passes the limit of 6% that was set beforehand, as do its trends."], "members": [{"member": "Cu(CO)", "ωB97M-V": 11.2}, {"member": "Cu(CO)2", "ωB97M-V": 15.7}, {"member": "Cu(CO)3", "ωB97M-V": 15.9}]}]}